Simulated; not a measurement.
{"formula": "Y5Cu2Sb", "space_group": "I4/mcm", "property": "orbital make-up of the electronic states", "method": {"name": "r²SCAN, with Löwdin's projections of the states", "program": "our DFT code", "known_error": "In our tests on 61 crystals, our DFT code and VASP agreed within 0.05 eV on a centre and 1 point on a share nine times in ten, but another choice of orbitals often changes a share by 10 to 60% of itself, and typically moves a centre by 0.1 eV, or by 0.3 for an early metal's d and 0.7 for a metal's p."}, "notes": ["Our DFT code projects the states on free atoms' orbitals, made orthogonal by Löwdin's method, and our own script averages over energy, so counts and shares are approximate.", "A shell's centre is the mean energy of the middle 80% of its filled states, over all its element's atoms, and its marks are the means around their 10% and 90% points. Its count includes its share of the bonds, so a formally empty shell has one too.", "Energies are from the Fermi level, and states are counted down to −12 eV, or −17 for Y 4d, Sb 5s and Sb 5p. A shell may have gaps between its marks, so its centre is a mean and needn't be a level. Weight in a distant band can pull a mark far out, and the centre too.", "Densities of states are of both spins, and are converged to about 5%, except beside narrow peaks and in dips. Those at the Fermi level are averaged over about 0.1 eV, so beside a steep edge they take in its tail.", "The rest of the states lies in shells that aren't named, such as most elements' outer s, or in no orbital, as between the atoms. Most metals' empty p shells aren't projected on, so their neighbours' counts and shares take in part of that weight.", "The d shell of Y is wide enough to take in part of the neighbours' states, so its weight in the filled states and at the Fermi level can be too high.", "These states are calculated without spin–orbit coupling, which would split Sb 5p."], "structure": {"cell": {"a": 7.904, "c": 12.945}, "sites": [["Y", "4c", 0, 0, 0], ["Y", "16l", 0.1555, 0.6555, 0.1409], ["Cu", "8h", 0.3701, 0.8701, 0], ["Sb", "4a", 0, 0, 0.25]], "relaxed_in": "r²SCAN", "starting_structure": "a calculated one, made by putting other elements into a structure from the Materials Project or the Crystallography Open Database and relaxing it with the learned potential PET-OMat"}, "values": {"filled_shells": {"Y 4d": {"electrons_per_atom": 2.1, "centre_eV": -1.57, "lower_mark_eV": -4.0, "upper_mark_eV": -0.2}, "Cu 3d": {"electrons_per_atom": 9.7, "centre_eV": -3.2, "lower_mark_eV": -3.5, "upper_mark_eV": -2.8}, "Sb 5s": {"electrons_per_atom": 1.5, "centre_eV": -9.84, "lower_mark_eV": -10.0, "upper_mark_eV": -8.3}, "Sb 5p": {"electrons_per_atom": 3.9, "centre_eV": -3.13, "lower_mark_eV": -4.2, "upper_mark_eV": -1.6}}, "states_at_the_fermi_level_per_eV_per_atom": 0.88, "mean_states_per_eV_per_atom_in_ranges_from_the_fermi_level": {"−1.5 to 0 eV": 0.78, "−0.3 to 0 eV": 0.93, "0 to 0.3 eV": 0.66, "0 to 1.5 eV": 1.03}, "shares_at_the_fermi_level_percent": {"Y 4d": 74, "Cu 3d": 3, "Sb 5p": 2, "the rest": 21}, "states_at_the_fermi_level_per_eV_per_atom_of_its_element": {"Y 4d": 1.04, "Cu 3d": 0.098, "Sb 5s": 0.016, "Sb 5p": 0.14}}, "ground_state": {"method": "r²SCAN", "program": "our DFT code", "energy_above_hull_meV_per_atom": 1, "magnetic_order": "none"}, "notes_on_the_results": {"notes": ["Within 1.5 eV of the Fermi level the density of states, per eV and atom and averaged over about 0.1 eV, is highest (1.57) at +0.80 eV. Within 1.5 eV of the Fermi level it is lowest (0.47) at the lower end of that range."]}, "run_times": {"this_property": ["Our DFT code, r²SCAN single point with density of states (16 atoms, 6×6×6 k-mesh, 10×10×10 k-mesh for the density of states): 42 s on 16 vCPUs (AMD EPYC)."]}}